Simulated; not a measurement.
{"formula": "Gd2SbI2", "space_group": "P-3m1", "property": "electric field gradients and quadrupole couplings", "method": {"name": "r²SCAN+rVV10", "program": "dft", "known_error": "In our tests on 74 crystals, none a known magnet or with a U, 83 quadrupole couplings lay typically 10% from the measured ones, but small ones can be far off, and in four salts with nearly degenerate d orbitals Fe's Mössbauer splittings were mostly 1.6 to 3 times too large."}, "notes": ["The gradients are for atoms at rest. Vzz is the tensor's principal value of largest size. A coupling is the size of eQVzz/h, for the isotope's tabulated quadrupole moment Q (Stone, IAEA, INDC(NDS)-0833, 2021).", "Spin–orbit coupling is left out, which can move the gradients at and beside Gd, Sb and I. In our tests it moved some heavy elements' by next to nothing, and Bi's in Bi₂Se₃ by over half.", "The gradient at Gd is less sure than the known error says: in our tests on three metals, Gd's was 0.4 to 1.6 times the measured one.", "The gradients are those of the magnetic state, whose order, uneven filling of the orbitals or slight distortion can give a site a gradient or an asymmetry that the structure's symmetry forbids. Where it makes a site's atoms differ, the largest is given. An NQR line leaves out the hyperfine field of that order, which would split it.", "The remaining notes are on the crystal's structure and ground state.", "Without a U, r²SCAN+rVV10 can turn an insulating oxide or halide with moments into a metal."], "caution": "Some of these results are doubtful; see the notes after them.", "structure": {"cell": {"a": 4.344, "c": 10.757}, "sites": [["Gd", "2d", "1/3", "2/3", 0.1597], ["Sb", "1a", 0, 0, 0], ["I", "2d", "1/3", "2/3", 0.659]], "relaxed_in": "r²SCAN+rVV10", "starting_structure": "a calculated one from the Alexandria database"}, "values": {"sites": {"Gd": {"Vzz_1e21_V_per_m2": -0.43, "asymmetry": 0.0, "isotope": "155Gd", "quadrupole_coupling_size_MHz": 13.2, "highest_NQR_line_MHz": 6.59}, "Sb": {"Vzz_1e21_V_per_m2": 1.06, "asymmetry": 0.0, "isotope": "121Sb", "quadrupole_coupling_size_MHz": 13.9, "highest_NQR_line_MHz": 4.18}, "I": {"Vzz_1e21_V_per_m2": -0.34, "asymmetry": 0.0, "Vzz_axis": "along c", "isotope": "127I", "quadrupole_coupling_size_MHz": 5.58, "highest_NQR_line_MHz": 1.67}}}, "ground_state": {"method": "r²SCAN+rVV10", "program": "dft", "energy_above_hull_meV_per_atom": 0, "magnetic_order": "antiferromagnetic"}, "notes_on_the_results": {"notes": ["By Löwdin's projections, I's p orbital along the axis of Vzz holds 1.76 electrons, and the two across it 1.75 each on average. These counts move charge from anions to cations, so they compare only between sites with like neighbours, and to about 0.03 electron. In our tests an imbalance of under 0.2 electron followed the gradient poorly.", "At Gd and Sb, a coarser mesh of k-points may change the gradient by up to a quarter, or by 0.04 × 10²¹ V/m² where it is small.", "The remaining notes are on the crystal's structure and ground state.", "r²SCAN+rVV10 can choose the wrong magnetic order in a metal."]}, "run_times": {"this_property": ["r²SCAN+rVV10 single point with electric field gradients, 2 runs (5 atoms, spin-polarised): 2.2 min (1,125 k-points) and 4.7 min (2,888 k-points) on 16 vCPUs (Intel Xeon).", "r²SCAN+rVV10 single point (5 atoms, 576 k-points, spin-polarised): 74 s on 16 vCPUs (Intel Xeon).", "Together these used 2.2 vCPU-hours."]}}